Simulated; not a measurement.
{"formula": "MgInCrO4", "space_group": "P4_122", "property": "lattice thermal conductivity", "of": {"temperature_K": 600}, "method": {"name": "the phonons' Boltzmann equation with three-phonon, four-phonon and isotope scattering but none by spins, and wave-like tunnelling between branches, on forces from r²SCAN+U", "program": "The DFT code, phono3py 4.13 and FourPhonon 1.3, with our own scripts for the force constants", "known_error": "In our test of r²SCAN near 300 K on 44 crystals that are bonded in three dimensions, it lay typically 13% above single crystals' measured values and 50% above polycrystals', and one in ten was off by a factor of 2. None of those was a metal or a magnet, or held hydrogen."}, "notes": ["The crystal is taken as perfectly ordered, and any mixing of its elements on one kind of site, as in a solid solution, would usually lower the conductivity, and greatly if their masses differ widely.", "The conductivity is a mean over directions, for the perfect lattice as it is at 0 K, whether or not that survives to this temperature.", "The force constants were fitted to the forces in 26 randomly displaced supercells, with Born charges found by perturbation theory with PBEsol+U, on the crystal as relaxed in that, with a U of 2.8 eV on Cr.", "The forces are those of the antiferromagnetic state that was calculated, at 0 K. Heat that the spins carry is left out, and so is their scattering of phonons. That scattering would lower the lattice's part, above all where the spins are disordered. In our test at 300 K, MnF₂, MnO and MnTe, and NiO and Fe₂O₃ with a U, came out at 0.7 to 1.4 times their measured conductivities, but Cr₂O₃ at 3.4 times.", "The strongest bonds set the cubic forces' share, which says little of a loosely held atom.", "The carriers' medians are weighted by the heat that each mode carries, and that of the free path needn't be the product of the other two. These medians follow whichever modes still carry the heat, so more scattering can raise them.", "Branches are counted from the lowest at each wavevector.", "The phonons' mesh has 245 wavevectors, and a listed mode's share of the heat is that of all its equivalent wavevectors together. The modes nearest Γ also stand for the longer waves that the mesh misses, so their shares, and those of the lowest frequencies, depend on the mesh.", "Tunnelling between branches is in the conductivity, and is left out of the shares of the heat and of the medians.", "An element's sites are numbered in the order in which the structure lists them.", "The heat capacity and the diffusivity too are the vibrations' alone.", "Wavevectors q are in the reciprocal axes of the conventional cell.", "The remaining notes are on the crystal's structure and ground state.", "In our tests on oxides, the gap in r²SCAN with a U missed measured ones by 0.5 eV on average, and was about as often too wide as too narrow.", "r²SCAN+U can choose the wrong magnetic order, or give one to a crystal that really has none."], "values": {"conductivity_W_per_m_K": 9.7, "conductivity_by_axis_W_per_m_K": {"a": 9.3, "b": 9.3, "c": 10}, "isotopically_pure_conductivity_W_per_m_K": 9.7, "conductivity_in_100_nm_grains_W_per_m_K": 4.8, "conductivity_by_axis_within_one_100_nm_grain_W_per_m_K": {"a": 4.7, "b": 4.7, "c": 5.0}, "frequency_below_which_heat_is_carried_in_100_nm_grains_cm-1": {"50%": 75, "90%": 201}, "percent_of_heat_by_the_lowest_three_branches_in_100_nm_grains": 73, "lattice_thermal_diffusivity_mm2_per_s": 2.9, "isochoric_heat_capacity_MJ_per_m3_K": 3.32, "heat_carriers": {"median_free_path_nm": 120, "median_speed_km_per_s": 3.5, "median_lifetime_ps": 25, "percent_of_heat_capacity_that_carries_half_the_heat": 0.31}, "frequency_below_which_heat_is_carried_cm-1": {"50%": 59, "90%": 112}, "percent_of_heat_by_frequency_cm-1": {"0 to 40": 28, "40 to 60": 22, "60 to 80": 26, "80 to 100": 12, "100 to 120": 3, "120 to 140": 2, "140 to 160": 1, "160 to 180": 1, "180 to 200": 1, "over 200": 5}, "percent_of_heat_by_branch": {"1": 27, "2": 38, "3": 21, "4": 2, "5": 1, "6": 1, "7 to 84": 9}, "modes_that_carry_the_most_heat": [{"branch": 2, "at": "q = (1/7, 0, 0)", "equivalent_wavevectors": 4, "frequency_cm-1": 31, "speed_km_per_s": 4.0, "lifetime_ps": 120, "percent_of_heat": 7.8}, {"branch": 3, "at": "q = (1/7, 0, 1/5)", "equivalent_wavevectors": 8, "frequency_cm-1": 77, "speed_km_per_s": 6.5, "lifetime_ps": 19, "percent_of_heat": 5.8}, {"branch": 3, "at": "q = (1/7, 0, 0)", "equivalent_wavevectors": 4, "frequency_cm-1": 55, "speed_km_per_s": 6.8, "lifetime_ps": 29, "percent_of_heat": 5.8}, {"branch": 2, "at": "q = (1/7, 0, 1/5)", "equivalent_wavevectors": 8, "frequency_cm-1": 40, "speed_km_per_s": 3.5, "lifetime_ps": 54, "percent_of_heat": 4.9}, {"branch": 2, "at": "q = (0, 0, 1/5)", "equivalent_wavevectors": 2, "frequency_cm-1": 32, "speed_km_per_s": 3.9, "lifetime_ps": 140, "percent_of_heat": 4.5}, {"branch": 1, "at": "q = (0, 0, 1/5)", "equivalent_wavevectors": 2, "frequency_cm-1": 30, "speed_km_per_s": 3.9, "lifetime_ps": 120, "percent_of_heat": 4.0}, {"branch": 1, "at": "q = (1/7, 0, 0)", "equivalent_wavevectors": 4, "frequency_cm-1": 26, "speed_km_per_s": 3.3, "lifetime_ps": 82, "percent_of_heat": 3.8}, {"branch": 2, "at": "q = (1/7, 1/7, 1/5)", "equivalent_wavevectors": 8, "frequency_cm-1": 54, "speed_km_per_s": 3.8, "lifetime_ps": 39, "percent_of_heat": 3.6}], "heat_capacity_weighted_anharmonic_linewidth_percent_of_frequency": 1.8, "cubic_forces_at_classical_thermal_displacements_percent_of_harmonic": 22, "four_phonon_percent_of_heat_carrying_phonons_scattering": 5, "tunnelling_percent_of_conductivity": 6}, "structure": {"cell": {"a": 6.13, "c": 8.595}, "sites": [["Mg", "4c", 0.2509, 0.2509, 0.375], ["In", "4a", 0, 0.2631, 0], ["Cr", "4b", 0.5, 0.2641, 0], ["O", "8d", 0.0283, 0.2661, 0.7481], ["O", "8d", 0.267, 0.4918, 0.9836]], "relaxed_in": "r²SCAN+U (U = 1 eV on Cr)", "starting_structure": "a calculated one from the Open Quantum Materials Database"}, "ground_state": {"method": "r²SCAN+U", "program": "dft", "energy_above_hull_meV_per_atom": 42, "magnetic_order": "antiferromagnetic"}, "notes_on_the_results": {"notes": ["The conductivity would be 5% higher without four-phonon scattering, and unchanged in the relaxation-time approximation.", "Our own correction for the longest sound waves, which phono3py's mesh samples poorly, gives 20% of the conductivity.", "The grains' walls are taken to scatter every phonon. The conductivity in grains includes 0.57 W/(m K) of tunnelling, which was calculated again with the walls' scattering added to the modes' widths. The values by axis within one grain include tunnelling.", "Tunnelling isn't calculated again for the mean values without four-phonon scattering and with one isotope of each element, but is held at 0.57 W/(m K).", "By the fitted force constants, the lowest optical mode at Γ is 101 cm⁻¹, moving the atoms mostly perpendicular to c, with 87% of its kinetic energy on In; and the lowest mode of the waves that double the cell, at Z, is 72 cm⁻¹, moving the atoms mostly perpendicular to c, with 57% of its kinetic energy on In, 21% on O (11% on O1 and 10% on O2) and 15% on Cr. A mode can be low because its atoms are heavy, so these shares needn't show which atom is held most loosely.", "A separate calculation of its harmonic spectrum, by frozen waves, found no imaginary mode at its own wavevectors."]}, "run_times": {"this_property": ["Drawing of randomly displaced supercells: 3 s on 4 vCPUs (AMD EPYC).", "r²SCAN+U single point, 30 runs (spin-polarised): from 20 s (224 atoms, 1 k-point) to 8.4 min (280 atoms, 4 k-points) on 16 vCPUs, summing to 58 min.", "PBEsol+U single point, 2 runs (56 atoms, spin-polarised): 19 s (3×3×3 k-mesh) and 40 s (54 k-points) on 16 vCPUs (Intel Xeon).", "PBEsol+U relaxation (56 atoms, 3×3×3 k-mesh, spin-polarised, 5 steps): 39 s on 16 vCPUs (Intel Xeon).", "PBEsol+U single point with band energies, 2 runs (56 atoms, 54 k-points, spin-polarised): 17 s (bands at 5 k-points) and 3.5 min (bands at 52 k-points) on 16 vCPUs.", "PBEsol+U DFPT permittivity and Born charges with their ground state (56 atoms, 36 k-points, further k-points of its own for the field's response, spin-polarised): 62 s on 16 vCPUs (AMD EPYC).", "phono3py and FourPhonon, phonon Boltzmann transport with three-phonon scattering and randomly sampled four-phonon processes, after a fit of force constants to given forces (28 atoms, 245 three-phonon q-points): 5.0 min on 16 vCPUs (Intel Xeon).", "Together these used 18 vCPU-hours."]}}